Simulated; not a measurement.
{"formula": "ZrMo2O8", "space_group": "P-31c", "property": "large polarons", "method": {"name": "r²SCAN+rVV10, by Fröhlich's model and Feynman's solution of it, from the band masses, the Born charges and the vibrations at Γ, with the response to a field in r²SCAN", "program": "dft", "known_error": "In our tests on six simple semiconductors and halides, the electrons' coupling lay within 20% of the value that follows from measurements in five (listed by Devreese, arXiv:cond-mat/0004497) and was half of it in CuCl (whose measured phonon we took from memory), and holes, edges of d or f bands and compounds of Pb, Bi or Po weren't tested."}, "notes": ["Masses are in electron masses, at the polar phonons' energy from each band edge, and α is the Fröhlich coupling. The model leaves out short-range forces, which can trap a carrier whatever its α.", "Here k is in the reciprocal vectors of the cell that is given.", "The remaining notes are on the crystal's structure and ground state.", "A real form can lie above another if it is made at high pressure or temperature. DFT can also misrank two forms, as r²SCAN puts rutile above anatase, and hcp Co above bcc.", "In a wide-gap oxide of Ti, V, Nb, Ta, Mo or W, the gap in r²SCAN+rVV10 is typically 0 to 15% below the measured edge of absorption, by our tests."], "caution": "Some of these results are doubtful; see the notes after them.", "values": {"electron_frohlich_coupling": null, "electron_polaron_binding_meV": null, "electron_polaron_mass_m_e": null, "hole_frohlich_coupling": null, "hole_polaron_binding_meV": null, "hole_polaron_mass_m_e": null, "mean_longitudinal_polar_phonon_meV": null}, "structure": {"cell": {"a": 10.121, "c": 11.394}, "sites": [["Zr", "2b", 0, 0, 0], ["Zr", "4f", "1/3", "2/3", 0.03], ["Mo", "12i", 0.0168, 0.343, 0.6534], ["O", "12i", 0.0049, 0.1699, 0.1054], ["O", "12i", 0.052, 0.3647, 0.8007], ["O", "12i", 0.1623, 0.4956, 0.1314], ["O", "12i", 0.1611, 0.5001, 0.5723]], "relaxed_in": "r²SCAN+rVV10", "starting_structure": "a calculated one from the Materials Project"}, "ground_state": {"method": "r²SCAN+rVV10", "program": "dft", "energy_above_hull_meV_per_atom": 29, "magnetic_order": "none"}, "notes_on_the_results": {"notes": ["A vibration at Γ is too near zero to tell whether the crystal would distort. It lies at 21i cm⁻¹, and its kinetic energy is 56% O, 26% Zr and 18% Mo.", "ε∞ is 3.91. What follows is for the undistorted crystal, and leaves out any vibration that stays imaginary with the long wave's own field. By the others, 1/ε∞ − 1/ε₀, as a mean over directions, is 0.174. The longitudinal polar modes that screen most lie between 34 and 125 meV. One mean stands for them only roughly. Of all this, only ε∞ counts as a value.", "Electrons, at Γ: the conductivity mass is 0.90, and α uses ⟨√m⟩² = 1.1, over 2 bands. Summed over the polar modes, α is 2.57, and with a mean phonon of 72 meV the length √(ħ/2mω) is 7.0 Å. The polaron is bound by 191 meV, and its mass is 1.7. With the band's anisotropy, the coupling is taken to add to the polaron's mass as α = 2.98 would in a round band. The bands' mixing, which is left out, would make the polaron heavier. By direction and band, the masses run from about 0.54 to 5.7 or more, so one mass stands for them only roughly. None of these numbers for the electrons counts as a value, since the crystal may distort.", "Holes, at a point near k = (0.65, −0.33, 0.12): the conductivity mass is 5.5, and α uses ⟨√m⟩² = 8.0, over 3 bands. Summed over the polar modes, α is 7.01, and with a mean phonon of 73 meV the length √(ħ/2mω) is 2.6 Å. The polaron is bound by 590 meV, and its mass is 36. With the band's anisotropy, the coupling is taken to add to the polaron's mass as α = 5.94 would in a round band. The bands' mixing, which is left out, would make the polaron heavier. By direction and band, the masses run from about 2.4 to 25 or more, so one mass stands for them only roughly. The polaron's binding and mass are unsure, since so strongly coupled a carrier may well trap itself and hop, which a large polaron's model doesn't describe. None of these numbers for the holes counts as a value, since the crystal may distort.", "The remaining notes are on the crystal's structure and ground state.", "The crystal lies 29 meV per atom above another structure of this formula, a measured one (COD 1540280) in space group C2/c."]}, "run_times": {"this_property": ["r²SCAN+rVV10 finite-difference Γ-point phonons with their ground state (66 atoms, 12 k-points): 19 s on one H100 GPU.", "r²SCAN DFPT permittivity and Born charges with their ground state (66 atoms, 12 k-points, further k-points of its own for the field's response): 5 s on one H100 GPU.", "r²SCAN+rVV10 single point with band energies, 3 runs (66 atoms, 12 k-points): from 9 s (bands at 1 k-point) to 4.3 min (bands at 196 k-points) on 16 vCPUs (Intel Xeon), summing to 6.0 min.", "Together these used 97 vCPU-minutes and 25 s of an H100."]}}